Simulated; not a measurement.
{"material": "amorphous Ho₀.₇Hf₀.₃O₁.₆₅ on 4H-SiC", "family": "amorphous insulators on GaN and silicon carbide", "design": {"channel": "4H-SiC", "host": "Ho", "guest": "Hf", "share": 0.3, "nitrogen": 0}, "what": "one cell of amorphous Ho₀.₇Hf₀.₃O₁.₆₅", "formula": "Hf11Ho26O61", "method": "Quenched from the melt with the learned potential PET-MAD, which also gave the vibrations, and relaxed with its cell in r²SCAN (our DFT code). The gap with vibrations is from one snapshot, so its difference from the gap at rest is noisy. A gap is at Γ. It passes over one filled level for every 20 anions, and up to as many empty ones that are spread over fewer than ten atoms. The optical permittivity is from r²SCAN in VASP.", "check_against_measurements": {"summary": "Barriers for holes were compared with 18 photoemission values from three groups, mostly of simple oxides on GaN. A change of insulator within one group's values was 0.63 eV off, against 1.03 eV for predicting no change, but among the metal oxides alone it was hardly better than predicting no change. Barriers for electrons failed the same check (1.6 eV off, no better than no change), and oxynitrides, the interface's own dipole and the other properties are unchecked.", "properties": {"barrier for holes": {"bar": "missed, with an error in a change of 0.63 eV, where 0.5 was allowed and predicting no change gives 1.03", "least_change_taken_as_resolved": "0.65 eV"}}, "failed": {"barrier for electrons": "an error in a change of 1.63 eV, against a bar of 0.50 and 1.60 for predicting no change"}}, "known_limit": "Against 12 measured cases on GaN and SiC, ten of this method's conduction edges were within about 0.8 eV, as often high as low. MgO's was about 3 eV too low, and that of an oxide of Al and Ti 1.5 eV too high. So a change in the barrier for electrons between insulators was no better than predicting none. Where our DFT code holds a lanthanide's 4f shell in the core, it uses pslibrary's PAW files with an added f projector. That projector was set by agreement with VASP, so a repeat in VASP isn't wholly independent.", "caveats": ["The learned potential treated Ho as Y. DFT has Ho with its 4f shell in the core, so the edges leave out any 4f levels.", "By our own rule, a cell is partly crystallised if its cations' strongest Bragg peak is over half a perfect crystal's. Glassy ones have 0.15 to 0.4 of it, and some lie between.", "The hybrid's gaps of these glasses can miss those of real films by about 2 eV either way. Silica's is 9.9 eV against a measured 8.9 (Afanas'ev and Stesmans, 2000), and MgO's barriers on GaN are 2.3 eV for holes and 0.1 for electrons, against a measured 1.2 and 2.8 (Supardan and colleagues, 2019)."], "quench_ps": 13.8, "partly_crystallised": false, "density_g_cm3": 8.539, "optical_permittivity_zz": 3.815, "gap_ev": {"r2scan": 4.064, "hse06": 5.069, "dielectric_dependent_pbe0": 5.918, "dielectric_dependent_pbe0_with_vibrations": 5.817}, "cations": {"Hf": {"anions_around": 6.0, "median_bond_angstrom": 2.091}, "Ho": {"anions_around": 6.385, "median_bond_angstrom": 2.265}}, "largest_force_left_ev_angstrom": 0.025, "structure_from_learned_potential": {"lattice_angstrom": [[11.276, 0.0, 0.0], [0.0, 11.276, 0.0], [0.0, 0.0, 11.276]], "sites_fractional": [["O", 0.2813, 0.3469, 0.6137], ["O", 0.9194, 0.9367, 0.066], ["O", 0.8017, 0.4441, 0.5602], ["O", 0.3752, 0.913, 0.1982], ["Hf", 0.8409, 0.5814, 0.2537], ["Ho", 0.7669, 0.5276, 0.9732], ["O", 0.9396, 0.5454, 0.1035], ["Hf", 0.5971, 0.0289, 0.6215], ["Ho", 0.9751, 0.9079, 0.3], ["O", 0.5267, 0.1178, 0.2617], ["O", 0.2577, 0.6426, 0.6418], ["Hf", 0.1249, 0.2725, 0.67], ["O", 0.9174, 0.1216, 0.9029], ["O", 0.5903, 0.4381, 0.9624], ["O", 0.9083, 0.7468, 0.2193], ["Hf", 0.9527, 0.3277, 0.8847], ["Ho", 0.7393, 0.0097, 0.8676], ["O", 0.6534, 0.9369, 0.0384], ["Ho", 0.9138, 0.1436, 0.0962], ["Ho", 0.6572, 0.3103, 0.1208], ["O", 0.8787, 0.8997, 0.775], ["O", 0.7581, 0.11, 0.6959], ["Ho", 0.8988, 0.6992, 0.7928], ["O", 0.064, 0.2733, 0.0282], ["Ho", 0.253, 0.777, 0.8423], ["Ho", 0.2921, 0.7258, 0.2535], ["Ho", 0.4631, 0.2801, 0.5625], ["O", 0.5969, 0.1781, 0.9737], ["Hf", 0.7946, 0.2639, 0.6081], ["O", 0.7465, 0.964, 0.5203], ["O", 0.9489, 0.2676, 0.7132], ["O", 0.1428, 0.3731, 0.8252], ["O", 0.9185, 0.4964, 0.8569], ["Hf", 0.7626, 0.8293, 0.1268], ["Ho", 0.2069, 0.0062, 0.1496], ["Ho", 0.0368, 0.7207, 0.0769], ["Ho", 0.2704, 0.0144, 0.6604], ["O", 0.6096, 0.931, 0.7559], ["Ho", 0.2519, 0.4804, 0.4599], ["O", 0.6448, 0.2134, 0.5112], ["O", 0.2668, 0.3758, 0.0855], ["Ho", 0.7048, 0.7908, 0.4302], ["Ho", 0.5319, 0.5423, 0.3054], ["Ho", 0.3107, 0.4863, 0.7565], ["Ho", 0.0807, 0.2072, 0.3923], ["O", 0.4974, 0.4466, 0.685], ["O", 0.2711, 0.8546, 0.4787], ["O", 0.0344, 0.0892, 0.2409], ["O", 0.7817, 0.2017, 0.2174], ["O", 0.5346, 0.8897, 0.4826], ["O", 0.1202, 0.1245, 0.5669], ["O", 0.1225, 0.8872, 0.7], ["O", 0.8107, 0.7194, 0.994], ["O", 0.836, 0.6418, 0.4265], ["O", 0.8885, 0.1676, 0.4782], ["Ho", 0.4976, 0.0361, 0.0887], ["Hf", 0.9588, 0.5288, 0.4962], ["O", 0.4221, 0.3851, 0.4054], ["O", 0.708, 0.4872, 0.1901], ["Ho", 0.424, 0.7453, 0.5661], ["O", 0.1867, 0.3578, 0.3183], ["O", 0.6792, 0.7141, 0.2491], ["O", 0.9993, 0.8732, 0.4854], ["O", 0.9529, 0.4598, 0.3253], ["Ho", 0.9181, 0.003, 0.6061], ["O", 0.8207, 0.3266, 0.0027], ["O", 0.777, 0.9345, 0.2834], ["O", 0.1328, 0.8412, 0.2144], ["O", 0.5218, 0.1732, 0.7256], ["O", 0.1943, 0.1435, 0.8008], ["O", 0.3259, 0.1431, 0.0613], ["O", 0.0585, 0.7486, 0.8891], ["O", 0.337, 0.613, 0.8938], ["O", 0.4931, 0.3896, 0.1825], ["O", 0.2577, 0.1178, 0.3221], ["O", 0.182, 0.6088, 0.1439], ["Hf", 0.1247, 0.7607, 0.5555], ["Ho", 0.094, 0.4413, 0.1654], ["O", 0.3751, 0.6297, 0.4049], ["O", 0.0676, 0.3831, 0.5338], ["O", 0.4173, 0.0882, 0.5472], ["O", 0.2025, 0.9232, 0.9711], ["Ho", 0.0351, 0.9604, 0.8811], ["O", 0.3696, 0.8623, 0.7174], ["Ho", 0.3527, 0.2762, 0.245], ["Hf", 0.2384, 0.2566, 0.9492], ["Ho", 0.4111, 0.5034, 0.0373], ["Hf", 0.5586, 0.2979, 0.8443], ["O", 0.7175, 0.6152, 0.7817], ["O", 0.5999, 0.6388, 0.5308], ["O", 0.1134, 0.6243, 0.433], ["O", 0.7005, 0.3516, 0.7436], ["Hf", 0.6616, 0.5197, 0.6541], ["O", 0.9906, 0.6535, 0.6284], ["O", 0.3818, 0.3407, 0.8794], ["Ho", 0.7178, 0.1044, 0.3619], ["Ho", 0.3975, 0.9931, 0.3791], ["O", 0.4399, 0.6334, 0.1706]]}, "structure_after_r2scan": {"lattice_angstrom": [[11.35, -0.069, 0.515], [-0.069, 10.821, 0.01], [0.515, 0.01, 11.467]], "sites_fractional": [["O", 0.2805, 0.3529, 0.6139], ["O", 0.9192, 0.9341, 0.0542], ["O", 0.8046, 0.4635, 0.563], ["O", 0.3678, 0.906, 0.1974], ["Hf", 0.8464, 0.5698, 0.2396], ["Ho", 0.7407, 0.5197, 0.9678], ["O", 0.9603, 0.5282, 0.1005], ["Hf", 0.6044, 0.0185, 0.6424], ["Ho", 0.9706, 0.8685, 0.3188], ["O", 0.5038, 0.1317, 0.2225], ["O", 0.2609, 0.652, 0.6445], ["Hf", 0.1147, 0.2881, 0.6696], ["O", 0.9182, 0.1267, 0.9121], ["O", 0.5682, 0.4329, 0.9508], ["O", 0.9149, 0.7375, 0.1902], ["Hf", 0.9496, 0.3262, 0.8992], ["Ho", 0.7461, 0.0161, 0.879], ["O", 0.6631, 0.9455, 0.0524], ["Ho", 0.9113, 0.13, 0.1096], ["Ho", 0.6414, 0.2864, 0.122], ["O", 0.8886, 0.9058, 0.7825], ["O", 0.7538, 0.1145, 0.7048], ["Ho", 0.8998, 0.6951, 0.8016], ["O", 0.0565, 0.2666, 0.0415], ["Ho", 0.2558, 0.7827, 0.8281], ["Ho", 0.2901, 0.7213, 0.2621], ["Ho", 0.4713, 0.2889, 0.5526], ["O", 0.5908, 0.1674, 0.9581], ["Hf", 0.7988, 0.2766, 0.6175], ["O", 0.7639, 0.9538, 0.5331], ["O", 0.9385, 0.2752, 0.7234], ["O", 0.1364, 0.3732, 0.8299], ["O", 0.9034, 0.4957, 0.8575], ["Hf", 0.771, 0.8287, 0.1252], ["Ho", 0.2008, 0.9958, 0.1554], ["Ho", 0.0684, 0.7128, 0.0671], ["Ho", 0.2811, 0.0383, 0.6588], ["O", 0.6173, 0.9274, 0.7791], ["Ho", 0.2568, 0.4803, 0.4631], ["O", 0.6566, 0.2147, 0.5187], ["O", 0.2659, 0.3538, 0.0929], ["Ho", 0.7034, 0.7934, 0.4299], ["Ho", 0.5347, 0.5487, 0.2806], ["Ho", 0.3077, 0.4871, 0.7585], ["Ho", 0.0912, 0.1845, 0.3974], ["O", 0.4903, 0.4552, 0.6808], ["O", 0.2859, 0.8593, 0.4719], ["O", 0.0203, 0.0711, 0.2539], ["O", 0.7685, 0.1966, 0.2223], ["O", 0.5423, 0.9138, 0.4846], ["O", 0.1153, 0.1296, 0.5797], ["O", 0.139, 0.8934, 0.7018], ["O", 0.7945, 0.7101, 0.9941], ["O", 0.866, 0.6785, 0.4075], ["O", 0.8989, 0.1742, 0.4879], ["Ho", 0.4864, 0.0197, 0.0714], ["Hf", 0.9638, 0.5492, 0.4884], ["O", 0.4254, 0.3845, 0.3968], ["O", 0.7101, 0.475, 0.1805], ["Ho", 0.4259, 0.7517, 0.5571], ["O", 0.1864, 0.3535, 0.3316], ["O", 0.6844, 0.7033, 0.2571], ["O", 0.0269, 0.8958, 0.49], ["O", 0.9514, 0.4603, 0.3284], ["Ho", 0.9249, 0.0076, 0.6168], ["O", 0.8016, 0.3212, 0.0028], ["O", 0.7871, 0.9296, 0.289], ["O", 0.1306, 0.8235, 0.2202], ["O", 0.4945, 0.1598, 0.7146], ["O", 0.18, 0.1318, 0.812], ["O", 0.3169, 0.1162, 0.034], ["O", 0.0607, 0.7376, 0.8797], ["O", 0.329, 0.6186, 0.8924], ["O", 0.486, 0.3979, 0.1688], ["O", 0.2507, 0.1043, 0.3109], ["O", 0.2022, 0.5935, 0.1413], ["Hf", 0.1354, 0.7743, 0.5602], ["Ho", 0.099, 0.4269, 0.177], ["O", 0.3873, 0.6337, 0.4017], ["O", 0.0679, 0.4046, 0.5453], ["O", 0.3842, 0.1232, 0.5116], ["O", 0.1875, 0.8953, 0.9829], ["Ho", 0.0407, 0.9629, 0.8813], ["O", 0.3849, 0.883, 0.7046], ["Ho", 0.3552, 0.2753, 0.2479], ["Hf", 0.2292, 0.2439, 0.9507], ["Ho", 0.3907, 0.5093, 0.0387], ["Hf", 0.5417, 0.2898, 0.8415], ["O", 0.7119, 0.6215, 0.7876], ["O", 0.6041, 0.657, 0.5438], ["O", 0.13, 0.636, 0.4274], ["O", 0.6827, 0.3555, 0.7385], ["Hf", 0.6565, 0.5334, 0.6611], ["O", 0.9877, 0.6693, 0.6237], ["O", 0.3682, 0.3381, 0.8739], ["Ho", 0.7579, 0.1058, 0.3848], ["Ho", 0.4041, 0.9995, 0.3687], ["O", 0.4427, 0.6445, 0.1596]]}, "run_times": ["r²SCAN and HSE06 on the channel's crystal in our DFT code (8 atoms): 8 s on 16 vCPUs (Intel Xeon).", "melt, quench and vibrations of the glass with PET-MAD, 6 runs (98 atoms): 1,692 to 2,451 s each on 4 vCPUs (AMD EPYC).", "r²SCAN relaxation of the glass in our DFT code, 6 runs (98 atoms): 206 to 515 s each on 16 vCPUs (Intel Xeon).", "levels of the glass in our DFT code, once with HSE06 and twice with dielectric-dependent PBE0, 6 runs (98 atoms): 301 to 1,038 s each on 16 vCPUs (AMD EPYC, Intel Xeon).", "melt and quench of the insulator on the channel with PET-MAD, 10 runs (270 atoms): 1,234 to 2,832 s each on 16 vCPUs (AMD EPYC).", "r²SCAN relaxation of the stack in our DFT code, 10 runs (366 atoms): 221 to 665 s each on 16 vCPUs (AMD EPYC, Intel Xeon)."]}